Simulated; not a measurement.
{"property": "core-level binding energies and their shifts (XPS)", "surface": "Ge(100)-(2×1), with one OH and one H on each dimer, and every OH on the same side of the row", "species": "Hf(NMe2)4 (tetrakis(dimethylamido)hafnium), after a reaction on the surface. It has become C8H26HfN4O (with H2O from the slab, bonded to the surface's Ge and O). Within the slab 1 Ge–O and 1 O–H bonds opened.", "structure_from": "r²SCAN+rVV10 in our DFT code relaxed it, after a search with a learned potential. That search was for the whole adsorbate and met this product on the way, so other products may lie lower, and the barrier to it wasn't calculated. In that functional it lies at -2.71 eV from the clean slab and the free adsorbate.", "series": ["Core levels of the products of the adsorption of compounds of Hf on Ge(100)-(2×1), with one OH and one H on each dimer, and every OH on the same side of the row, changing the ligands", "Core levels of the products of the adsorption of the compounds M(NMe2)4 on Ge(100)-(2×1), with one OH and one H on each dimer, and every OH on the same side of the row, changing the central atom M", "Core levels of the products of the adsorption of Hf(NMe2)4 on Ge(100), changing how the surface is ended"], "slab": "The slab was cut from the bulk crystal, with 7 atomic layers and an H-capped back. The lowest 2 layers and their H are held. The best arrangements from annealing with the learned potential PET-MAD-S were at most 0.01 eV lower in DFT. Here its cell has 56 Ge, 48 H, 4 O, Hf, 8 C and 4 N in all, on 1.28 nm², which makes 0.78 of the added species per nm².", "definition": "A binding energy is the energy that takes one electron out of that atom's core shell, with the other electrons relaxed and the nuclei held, as in the main line of an X-ray photoelectron spectrum (XPS). It counts from the clean face's vacuum level, with the substrate's own lines held where they are on the clean face, as spectra are aligned in practice. A measured spectrum counts from the sample's Fermi level, and so lies several eV lower, so it's the distances between the lines here, the substrate's included, that compare with one. A shift is this line less the other, so that a positive one is a higher binding energy. Its initial-state part is the change in the depth of the shell's Kohn–Sham level without a hole, and its final-state part is the rest, which is negative where the hole is better screened. Satellites, multiplets and vibrations are left out.", "method": "Plane-wave PAW DFT in VASP 6.6.1, in r²SCAN, HSE06 and PBEsol, all on that one structure, with a cutoff of 450 eV, real-space projectors, Gaussian smearing of 0.05 eV, a shifted 2×2 mesh, and the Coulomb kernel cut off across the vacuum. The PAW files are Ge_d, H, O, Hf_sv_GW, C and N_GW. Each energy is the difference of two self-consistent total energies, with and without the hole (ΔSCF). The hole is spherical and has no spin, and the rest of the core is frozen. The runs have no spin. The electron leaves the slab. Our own classical correction turns the thin slab, with a hole in every cell, into a thick solid with one hole. It treats the hole as a charge in a layered dielectric (after Komsa and Pasquarello, Phys. Rev. Lett. 110, 095505, 2013), whose permittivity is the slab's own answer to a field in r²SCAN. With a hole the bands' fillings are held, with few or no empty bands, so VASP's warnings of too few bands and of their order are expected. The energy is minimised until a step gains under 3 meV, or for at most 16 steps (twice, if those still gain over 30), in PBEsol from the ground state's orbitals, and then in each other functional from the last one's. That aims at the state which grows out of the ground state, though where the hole pulls an empty level down, electrons can drift into it. Ge's 3d shell is in the valence, so a hole in its 3p shell stands in for one in 3d. HSE06 took one point of that mesh, plus r²SCAN's change from there to the whole mesh. Charges are Bader's, from critic2, and count the hole's own. They're only a rough guide to a shift, since a hole makes its atom's basin swell, and the border between two atoms of one element moves easily. So a species' gain of Bader electrons overstates what the hole draws from the slab, most of all where its atom is bonded to the surface. A bond here is a distance within about 0.4 Å of the sum of two covalent radii.", "scale": "The calculation gives only differences, so each functional is made to match one measured line of each element, which no shift depends on: Hf 4f7/2 at 14.2 eV from the Fermi level in hafnium (as given by the X-Ray Data Booklet), with HSE06 made to match r²SCAN on HfCl4 gas instead; N 1s at 405.52 eV in NH3 gas (as given by Jana and Herbert, 2023); C 1s at 290.84 eV in CH4 gas (as given by Wang and Chong, 2025); Ge 3d5/2 at 36.85 eV in GeH4 gas (our estimate from the unresolved doublet's 36.9 eV in Perry and Jolly, 1973, on a later calibration); O 1s at 539.9 eV in H2O gas (as given by Ozaki et al., 2016). ", "known_errors": "Our lab check was on bare and ended faces of Si, Ge, diamond and SiC, small organic molecules on Si and Ge, and bare III–V faces. r²SCAN missed 31 measured shifts between two lines of one element in one sample by 0.12 eV on average, or 25% of their mean size (HSE06 by 0.12 eV and PBEsol by 0.14 eV), and by 0.6 at most, and had the right sign in 24 of the 25 of 0.2 eV or more. It missed 6 distances between lines of unlike elements by 0.17 eV on average, or 0.06% (HSE06 by 0.16 eV and PBEsol by 0.24 eV), and by 0.3 at most. In a change of those from one species or surface to another it missed by 0.23 eV, or 25% of the changes' mean size. That met our own marks. It had no case like this one, with such a species on this sort of substrate, so these values' errors may be larger. A transition metal's own line in a compound is less sure: r²SCAN missed 6 measured shifts of Ti, Cr, Fe and Co between gases by 0.45 eV on average, or 18% (HSE06 by 0.30 eV). The scale of Hf is set in a metallic crystal, and carries over to other materials less well. On such scales r²SCAN's binding energies of gases were off from measurements by -0.1 to +0.1 eV for Sn, -1.2 to -0.3 eV for Ti, -1.1 to -0.3 eV for Cr, +0.3 to +0.4 eV for Fe and +0.2 to +0.9 eV for Co (at most 0.3%), and no other element was tested. A distance between such a line and another element's has that error too, and shifts between like compounds should be surer. On the molecules by which we chose the PAW files, r²SCAN's shifts differed on average from those of all-electron PySCF, whose whole core relaxes, by 0.04 eV for Hf (2%; 3 molecules; 0.25 eV in the final-state part alone), 0.04 eV for N (1%; 8 molecules; 0.02 eV in the final-state part alone), 0.05 eV for C (1%; 10 molecules; 0.03 eV in the final-state part alone), 0.04 eV for Ge (1%; 5 molecules; 0.10 eV in the final-state part alone) and 0.03 eV for O (2%; 8 molecules; 0.05 eV in the final-state part alone). In tests on a few insulators and semiconductors, a line moved by 0.03 eV on average and 0.16 at most with the holes twice as far apart, at the same coverage (21 holes, in PBEsol); by 0.03 eV on average and 0.10 at most with a thicker slab (9 holes, in PBEsol); by 0.01 eV on average and 0.08 at most with a finer k-mesh (15 holes, in PBEsol); by 0.03 eV on average and 0.13 at most with a cutoff of 600 eV and exact projectors (9 holes, in r²SCAN). No shift of a surface species from a free molecule was checked against measurements, and such a one also has the error of the face's vacuum level. The lines are for this coverage, and include the field of the species in the other cells. In three PBEsol tests outside metals, a quarter of the coverage moved a line by 0.14 to 0.37 eV, or 14 to 27% of the species' change to the vacuum level. A line also depends on its structure: bonds 0.02 Å shorter moved one molecule's Hf 4f by 0.22 eV.", "substrate": {"about": "Its own lines are of a hole on one atom near the clean slab's middle, which is only 6 Å under its outermost atoms, moved by their initial-state shifts to the mean of that element's atoms there.", "binding_energy_eV": {"Ge 3d5/2": {"r²SCAN": 33.84, "HSE06": 33.95, "PBEsol": 33.87}}, "standard_deviation_of_those_atoms'_levels_in_r²SCAN_eV": {"Ge": 0.11}, "electronic_permittivity_in_the_slab's_middle_in_r²SCAN": 14.1, "change_of_the_vacuum_level_from_the_clean_face's_in_r²SCAN_eV": -0.35}, "lines": [{"line": "Hf 4f7/2", "atom": "Hf1", "which_is": "Hf in C8H25HfN4, bonded to 4 N, and to 2 O of the surface", "atoms_like_it_with_itself": 1, "bond_lengths_ang": {"N": [2.09, 2.12, 2.39, 2.45], "surface O": [2.04, 2.09]}, "height_over_the_clean_face's_outermost_heavy_atom_ang": 1.2, "binding_energy_eV": {"r²SCAN": 19.97, "HSE06": 19.96, "PBEsol": 19.61}, "shifts": [{"from": "free Hf(NMe2)4's Hf bonded to 4 N", "eV": {"r²SCAN": -0.22, "HSE06": -0.23, "PBEsol": -0.3}, "initial-state_part_in_r²SCAN_eV": 0.99, "final-state_part_in_r²SCAN_eV": -1.21}], "in_r²SCAN": {"bader_charge_without_and_with_the_hole_e": [2.51, 2.54], "species'_gain_of_bader_electrons_with_the_hole": 0.36, "correction_for_the_hole's_images_already_included_eV": 3.02}}, {"line": "N 1s", "atom": "N2", "which_is": "N in C8H25HfN4, bonded to 2 C and Hf, and to Ge of the surface", "atoms_like_it_with_itself": 1, "bond_lengths_ang": {"C": [1.48, 1.48], "Hf": [2.45], "surface Ge": [1.95]}, "height_over_the_clean_face's_outermost_heavy_atom_ang": 0.2, "binding_energy_eV": {"r²SCAN": 403.28, "HSE06": 403.36, "PBEsol": 403.38}, "shifts": [{"from": "free Hf(NMe2)4's N bonded to 2 C and Hf", "eV": {"r²SCAN": 0.32, "HSE06": 0.36, "PBEsol": 0.25}, "initial-state_part_in_r²SCAN_eV": 2.22, "final-state_part_in_r²SCAN_eV": -1.9}], "in_r²SCAN": {"bader_charge_without_and_with_the_hole_e": [-1.24, -1.19], "species'_gain_of_bader_electrons_with_the_hole": 0.34, "correction_for_the_hole's_images_already_included_eV": 2.75}}, {"line": "C 1s", "atom": "C3", "which_is": "C in C8H25HfN4, bonded to 3 H and N", "atoms_like_it_with_itself": 4, "bond_lengths_ang": {"H": [1.09, 1.1, 1.1], "N": [1.45]}, "height_over_the_clean_face's_outermost_heavy_atom_ang": 3.4, "binding_energy_eV": {"r²SCAN": 289.76, "HSE06": 289.77, "PBEsol": 289.75}, "shifts": [{"from": "free Hf(NMe2)4's C bonded to 3 H and N (the mean of 8 such atoms, at 290.92 eV in r²SCAN, which lie from 290.85 to 290.98)", "eV": {"r²SCAN": -1.15, "HSE06": -1.17, "PBEsol": -1.14}, "initial-state_part_in_r²SCAN_eV": 0.02, "final-state_part_in_r²SCAN_eV": -1.17}], "in_r²SCAN": {"bader_charge_without_and_with_the_hole_e": [0.41, -0.77], "species'_gain_of_bader_electrons_with_the_hole": 0.18, "range_of_the_like_atoms'_initial-state_shifts_from_this_one_eV": [-0.22, 0.12], "correction_for_the_hole's_images_already_included_eV": 3.26}}, {"line": "C 1s", "atom": "C4", "which_is": "C in C8H25HfN4, bonded to 3 H and N", "atoms_like_it_with_itself": 4, "bond_lengths_ang": {"H": [1.09, 1.09, 1.1], "N": [1.48]}, "height_over_the_clean_face's_outermost_heavy_atom_ang": 1.0, "binding_energy_eV": {"r²SCAN": 289.9, "HSE06": 289.94, "PBEsol": 289.82}, "shifts": [{"from": "free Hf(NMe2)4's C bonded to 3 H and N (the mean of 8 such atoms, at 290.92 eV in r²SCAN, which lie from 290.85 to 290.98)", "eV": {"r²SCAN": -1.01, "HSE06": -1.0, "PBEsol": -1.07}, "initial-state_part_in_r²SCAN_eV": 0.62, "final-state_part_in_r²SCAN_eV": -1.63}], "in_r²SCAN": {"bader_charge_without_and_with_the_hole_e": [0.29, -0.81], "species'_gain_of_bader_electrons_with_the_hole": 0.2, "range_of_the_like_atoms'_initial-state_shifts_from_this_one_eV": [-0.1, 0.19], "correction_for_the_hole's_images_already_included_eV": 2.84}}, {"line": "N 1s", "atom": "N5", "which_is": "N in C8H25HfN4, bonded to H, 2 C and Hf", "atoms_like_it_with_itself": 1, "bond_lengths_ang": {"H": [1.02], "C": [1.47, 1.47], "Hf": [2.39]}, "height_over_the_clean_face's_outermost_heavy_atom_ang": 2.0, "binding_energy_eV": {"r²SCAN": 404.6, "HSE06": 404.64, "PBEsol": 404.64}, "shifts": [{"from": "free Hf(NMe2)4's N bonded to 2 C and Hf", "eV": {"r²SCAN": 1.64, "HSE06": 1.64, "PBEsol": 1.51}, "initial-state_part_in_r²SCAN_eV": 2.17, "final-state_part_in_r²SCAN_eV": -0.53}], "in_r²SCAN": {"bader_charge_without_and_with_the_hole_e": [-1.18, -1.21], "species'_gain_of_bader_electrons_with_the_hole": 0.13, "correction_for_the_hole's_images_already_included_eV": 3.1}}, {"line": "N 1s", "atom": "N6", "which_is": "N in C8H25HfN4, bonded to 2 C and Hf", "atoms_like_it_with_itself": 2, "bond_lengths_ang": {"C": [1.45, 1.45], "Hf": [2.12]}, "height_over_the_clean_face's_outermost_heavy_atom_ang": 2.3, "binding_energy_eV": {"r²SCAN": 401.71, "HSE06": 401.71, "PBEsol": 401.88}, "shifts": [{"from": "free Hf(NMe2)4's N bonded to 2 C and Hf", "eV": {"r²SCAN": -1.25, "HSE06": -1.29, "PBEsol": -1.25}, "initial-state_part_in_r²SCAN_eV": -0.03, "final-state_part_in_r²SCAN_eV": -1.22}], "in_r²SCAN": {"bader_charge_without_and_with_the_hole_e": [-1.29, -1.19], "species'_gain_of_bader_electrons_with_the_hole": 0.19, "range_of_the_like_atoms'_initial-state_shifts_from_this_one_eV": [0.0, 0.15], "correction_for_the_hole's_images_already_included_eV": 3.13}}, {"line": "Ge 3d5/2", "atom": "Ge7", "which_is": "surface Ge bonded to 3 Ge, and to N of the species", "atoms_like_it_with_itself": 1, "bond_lengths_ang": {"Ge": [2.44, 2.47, 2.52], "species N": [1.95]}, "height_over_the_clean_face's_outermost_heavy_atom_ang": -1.6, "binding_energy_eV": {"r²SCAN": 34.27, "HSE06": 34.42, "PBEsol": 34.24}, "shifts": [{"from": "the substrate's own line", "eV": {"r²SCAN": 0.43, "HSE06": 0.47, "PBEsol": 0.37}, "initial-state_part_in_r²SCAN_eV": 0.28, "final-state_part_in_r²SCAN_eV": 0.15}], "in_r²SCAN": {"bader_charge_without_and_with_the_hole_e": [0.48, 0.21], "correction_for_the_hole's_images_already_included_eV": 2.56}}, {"line": "O 1s", "atom": "O8", "which_is": "surface O bonded to H, and to Hf of the species", "atoms_like_it_with_itself": 1, "bond_lengths_ang": {"H": [0.96], "species Hf": [2.04]}, "height_over_the_clean_face's_outermost_heavy_atom_ang": -0.2, "binding_energy_eV": {"r²SCAN": 534.79, "HSE06": 534.74, "PBEsol": 534.78}, "in_r²SCAN": {"bader_charge_without_and_with_the_hole_e": [-1.27, -0.81], "correction_for_the_hole's_images_already_included_eV": 2.78}}, {"line": "O 1s", "atom": "O9", "which_is": "surface O bonded to Ge, and to Hf of the species", "atoms_like_it_with_itself": 1, "bond_lengths_ang": {"Ge": [1.74], "species Hf": [2.09]}, "height_over_the_clean_face's_outermost_heavy_atom_ang": 0.1, "binding_energy_eV": {"r²SCAN": 533.95, "HSE06": 533.9, "PBEsol": 534.09}, "in_r²SCAN": {"bader_charge_without_and_with_the_hole_e": [-1.27, -0.78], "correction_for_the_hole's_images_already_included_eV": 2.74}}], "agreement_of_the_functionals": {"shifts_whose_sign_they_agree_on": 7, "shifts_whose_sign_they_disagree_on": 0, "their_mean_span": "0.08 eV, or 9% of the shifts' mean size"}, "clean_face's_top_atoms'_binding_energies_in_r²SCAN_eV": ["O bonded to H and Ge, 0.0 Å deep: 536.06", "Ge bonded to O and 3 Ge, 1.7 Å deep: 34.35", "Ge bonded to H and 3 Ge, 1.6 Å deep: 33.93", "Ge bonded to 4 Ge, 2.9 Å deep: 33.77"], "structure": {"about": "In Å, with z along the outward normal. The atoms with lines are numbered, and the rest of the species and the slab's nearest atoms follow.", "cell_ang": [[11.313, 0.0, 0.0], [0.0, 11.313, 0.0], [0.0, 0.0, 26.0]], "atoms": ["Hf1 0.00 0.00 0.00", "N2 -1.19 -1.88 -1.04", "C3 0.83 -2.20 2.15", "C4 -1.14 -3.10 -0.20", "N5 0.86 2.09 0.77", "N6 1.26 -1.31 1.09", "Ge7 -0.59 -2.35 -2.84", "O8 -1.06 1.02 -1.41", "O9 1.70 0.47 -1.12", "H 1.22 2.40 -0.13", "C 2.68 -1.50 0.90", "H 1.07 -3.25 1.91", "H 1.35 -1.98 3.10", "H -0.24 -2.14 2.33", "H 3.23 -1.34 1.84", "H 3.07 -0.82 0.15", "H 2.92 -2.53 0.58", "C -2.61 -1.49 -1.16", "H -3.23 -2.32 -1.51", "H -2.98 -1.20 -0.17", "H -2.70 -0.63 -1.83", "H -0.11 -3.41 -0.06", "H -1.72 -3.91 -0.65", "H -1.58 -2.87 0.77", "C -1.16 0.19 2.96", "N -1.40 0.26 1.54", "C -2.70 0.86 1.31", "H -0.13 -0.11 3.18", "H -1.83 -0.53 3.46", "H -1.34 1.16 3.45", "H -2.87 1.04 0.25", "H -3.52 0.22 1.69", "H -2.80 1.82 1.84", "C 2.00 1.97 1.68", "C -0.12 3.08 1.26", "H 2.74 1.30 1.23", "H 2.46 2.94 1.88", "H 1.67 1.53 2.62", "H -0.96 3.11 0.57", "H -0.47 2.77 2.23", "H 0.33 4.07 1.34", "H -0.76 1.67 -2.05", "Ge 2.21 0.33 -2.78", "H -4.22 1.19 -1.40", "H -1.36 4.01 -1.42", "H 4.46 -1.82 -1.48", "Ge 0.34 -0.50 -4.13", "H 1.58 -4.55 -1.41", "Ge -2.49 -3.32 -4.09", "Ge 1.17 -4.15 -2.84", "O -4.06 -4.81 -1.25", "Ge -4.52 1.51 -2.87", "Ge -3.51 -5.22 -2.92", "Ge 4.03 -1.39 -2.88", "H -6.57 3.33 -0.59", "H -4.78 -5.41 -1.00", "Ge -2.65 2.46 -4.12"]}, "run_times": ["the ground state of a slab in VASP, in PBEsol and then r²SCAN, with its answer to a field (121 atoms): 2,008 s on 16 vCPUs (AMD EPYC).", "the ground state of a slab in VASP, in PBEsol and then r²SCAN and then HSE06 (121 atoms): 3,216 s on 16 vCPUs (Intel Xeon).", "a core hole of a slab in VASP, in PBEsol and then r²SCAN, 9 runs (121 atoms): 573 to 1,440 s each on 16 vCPUs (AMD EPYC, Intel Xeon).", "a core hole of a slab in VASP, in PBEsol and then r²SCAN and then HSE06, 9 runs (121 atoms): 1,736 to 5,031 s each on 16 vCPUs (AMD EPYC, Intel Xeon)."]}